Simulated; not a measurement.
{"formula": "Hf2TiRh", "space_group": "P4/mmm", "property": "Bader charges", "method": {"name": "r²SCAN, with Bader's analysis of the density", "program": "our DFT code", "known_error": "In our tests on over 100 crystals, our DFT code's and VASP's mean charges of an element differed by 0.01 e in the median, and by about 0.3 e at most, in perchlorates, where our DFT code's match a calculation with all the electrons."}, "notes": ["A Bader charge is not an oxidation state: in a salt it's usually smaller, and in an alloy it also counts how the atoms share the space.", "Our own script averages the atoms' charges, and gives any maximum of the density on a bond between two like atoms of a non-metal or metalloid to those atoms.", "Electrons between the atoms, as in an electride, count as an atom's unless the density has a maximum there.", "The values leave out spin–orbit coupling.", "The remaining notes are on the crystal's structure and ground state.", "r²SCAN can give a metal moments that are too large, or that the real one lacks, and can choose the wrong order."], "structure": {"cell": {"a": 3.312, "c": 6.723}, "sites": [["Hf", "2g", 0, 0, 0.262], ["Ti", "1c", 0.5, 0.5, 0], ["Rh", "1d", 0.5, 0.5, 0.5]], "relaxed_in": "r²SCAN", "starting_structure": "a calculated one from the Alexandria database"}, "values": {"mean_charges_e": {"Hf": 0.73, "Ti": 0.37, "Rh": -1.82}, "mean_basin_volumes_Å3": {"Hf": 17.9, "Ti": 15.0, "Rh": 23.0}}, "ground_state": {"method": "r²SCAN", "program": "our DFT code", "energy_above_hull_meV_per_atom": 17, "magnetic_order": "antiferromagnetic"}, "run_times": {"this_property": ["Our DFT code, r²SCAN single point with Bader charges (8 atoms, 1,600 k-points, spin-polarised): 30 s on 16 vCPUs (AMD EPYC)."]}}